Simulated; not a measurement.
{"subject": "Segregation of Ni in place of Ru to the Σ9 (221)[1-10] symmetric tilt boundary of RuAl (CsCl type)", "series": ["Guests in place of Ru at the Σ9 (221)[1-10] symmetric tilt boundary of RuAl (CsCl type), in which the guest changes", "Ni in place of Ru at the grain boundaries of RuAl (CsCl type), in which the boundary changes"], "method": "Plane-wave PAW r²SCAN, at a cutoff of 480 eV, with no spin–orbit coupling, zero-point energy or entropy. The periodic cell has 144 sites and one guest for every 0.80 nm² of the boundary, 8.9 Å from its images. Its size is fixed, and its second boundary, whose atoms are held, is 12.2 Å away. The learned potential PET-MAD proposed forms at the boundary from 36 starts. r²SCAN relaxed 4 of those forms, mostly the likeliest to be lowest. The perfect crystal, in a cell of 128 sites, was searched likewise. Throughout, the perfect crystal included, the guest replaces one Ru atom. It may prefer another sort of site, which isn't compared here. A guest beside a vacancy wasn't tried, and a large one may lie lower there. Relaxations ran to 0.015 eV/Å, looser than the program's default, on 5 k-points with a Gaussian smearing of 0.25 eV. Each energy is a single point on 30 k-points, at a smearing of 0.15 eV, with a search for lower electronic states, extrapolated to no smearing. In those the program solves a few k-points and interpolates to the rest, which isn't its default, and the search's trials take a coarser mesh. The other cells' meshes are about as dense. The other methods are such single points on r²SCAN's lowest structures, scaled to their own volume of RuAl: PBEsol (360 eV, lengths × 0.9975) and RPBE (360 eV, lengths × 1.0131). Neighbours are an element's atoms up to 1.25 times as far as its nearest. A segregation energy is a form's energy less that of the guest's lowest form in the perfect crystal, so a negative one means that the boundary binds it. Whether the guest would dissolve or precipitate isn't tested.", "known_errors": "In our tests on 6 cases in conducting compounds, twice the area moved the lowest segregation energy by 0.03 eV on average (3% of the mean size, and at most 0.05 eV), and the change in the work of separation by 0.02 eV on average (2% of the mean size, and at most 0.03 eV). Harder searches on other potentials found a form over 0.05 eV lower, in the bulk or at the boundary, in 1 of 20 random cases, and on the faces in 1 of 20. The wider cells were of NiAl, RuAl and TiN, the searches were in those, ZrN and TaN, and neither had a silicide or an antisite.", "lab_check": "Too few measurements could be compared to pass or fail our segregation energies in conducting compounds. Against the only one, a loosely measured free energy in NiAl, r²SCAN bound the guest too strongly, by 438% of the measured size.", "clean_boundary": {"method": "r²SCAN", "crystal": "CsCl type", "sigma": 9, "disorientation_deg": 38.94, "energy_J_m2": 1.582, "excess_volume_A": 0.28, "work_of_separation_J_m2": 3.98, "roomiest_hole_radius_A": 2.03, "roomiest_hole_radius_in_the_bulk_A": 1.67, "repeat_in_coincidence_cells": 1, "found_by": "A search of 1,009 trials on interatomic potentials, ranked by the learned PET-MAD, varied the grains' slide, the boundary's number of atoms and its repeat, at the crystal's composition. r²SCAN relaxed the lowest candidates, and this is the lowest of those that ended soundly, or the simplest that ties with it. Another form lies within 3% of its energy."}, "in_the_perfect_crystal": [{"form": "in place of Ru", "r²SCAN": {"site_without_the_guest": {"neighbours": "8 Al at a mean 2.58 Å and 6 Ru at a mean 2.98 Å", "Voronoi_volume_A3": 13.3}, "guest_to_neighbours_A": {"Al": [2.59, 2.59, 2.59, 2.59, 2.59, 2.59, 2.59, 2.59], "Ru": [2.95, 2.95, 2.95, 2.95, 2.95, 2.95]}, "guest_Voronoi_volume_A3": 13.2, "largest_move_of_the_host_A": 0.03, "guest_Bader_charge_e": -1.07}}], "at_the_boundary": [{"form": "in place of Ru, 2.2 Å from the plane (the tightest site)", "such_places_per_nm2": 7.49, "r²SCAN": {"site_without_the_guest": {"neighbours": "7 Al at a mean 2.52 Å and 6 Ru at a mean 3.03 Å", "Voronoi_volume_A3": 13.3}, "guest_to_neighbours_A": {"Al": [2.31, 2.5, 2.5, 2.51, 2.55, 2.57, 2.58], "Ru": [2.86, 2.9, 2.9, 3.08, 3.12, 3.12]}, "guest_Voronoi_volume_A3": 13.2, "largest_move_of_the_host_A": 0.28, "guest_Bader_charge_e": -1.31, "segregation_energy_eV": 0.01}}, {"form": "in place of Ru, 2.9 Å from the plane", "such_places_per_nm2": 7.49, "r²SCAN": {"site_without_the_guest": {"neighbours": "8 Al at a mean 2.68 Å and 6 Ru at a mean 2.94 Å", "Voronoi_volume_A3": 14.0}, "guest_to_neighbours_A": {"Al": [2.57, 2.58, 2.59, 2.62, 2.63, 2.64, 2.64], "Ru": [2.78, 2.78, 2.86, 2.94, 2.94, 2.98]}, "guest_Voronoi_volume_A3": 13.9, "largest_move_of_the_host_A": 0.2, "guest_Bader_charge_e": -0.77, "segregation_energy_eV": 0.04}}, {"form": "in place of Ru, 1.3 Å from the plane", "such_places_per_nm2": 7.49, "r²SCAN": {"site_without_the_guest": {"neighbours": "7 Al at a mean 2.64 Å and 5 Ru at a mean 2.82 Å", "Voronoi_volume_A3": 13.8}, "guest_to_neighbours_A": {"Al": [2.44, 2.45, 2.52, 2.68, 2.68, 2.69, 2.69], "Ru": [2.5, 2.78, 2.78, 2.87, 3.09]}, "guest_Voronoi_volume_A3": 13.3, "largest_move_of_the_host_A": 0.16, "guest_Bader_charge_e": -1.04, "segregation_energy_eV": 0.07}}, {"form": "in place of Ru, on the plane (the roomiest site)", "such_places_per_nm2": 3.75, "r²SCAN": {"site_without_the_guest": {"neighbours": "8 Al at a mean 2.62 Å and 6 Ru at a mean 3.06 Å", "Voronoi_volume_A3": 14.1}, "guest_to_neighbours_A": {"Al": [2.52, 2.52, 2.59, 2.59, 2.64, 2.65, 2.75, 2.75], "Ru": [2.97, 2.97, 3.07, 3.07, 3.07, 3.07]}, "guest_Voronoi_volume_A3": 14.0, "largest_move_of_the_host_A": 0.04, "guest_Bader_charge_e": -1.13, "segregation_energy_eV": 0.46}}], "lowest_form": {"segregation_energy_eV": {"r²SCAN": 0.01, "PBEsol": -0.04, "RPBE": -0.01}, "agreement": "In r²SCAN, PBEsol and RPBE the value is within 0.05 eV of zero."}, "structure": {"about": "The lowest form at the boundary, relaxed in r²SCAN, in Å, from the guest outwards. The boundary is normal to z.", "cell": [[6.328, 6.328, 0.0], [-6.328, 6.328, 0.0], [0.0, 0.0, 24.43]], "atoms": "Ni 0.00 0.00 0.00; Al 0.00 -0.75 2.18; Al 2.10 1.31 -0.40; Al -2.10 1.31 -0.40; Al 0.00 0.75 -2.40; Al 0.00 -2.11 -1.44; Al -2.12 -1.35 0.58; Al 2.12 -1.35 0.59; Ru 0.00 2.78 -0.67; Ru -2.08 -0.70 -1.89; Ru 2.08 -0.70 -1.89; Ru 0.00 -2.92 0.98; Ru 2.07 0.73 2.21; Ru -2.08 0.73 2.21; Al 0.00 2.19 2.52; Ru 0.00 -1.39 -3.85; Ru -2.10 3.38 0.99; Ru 2.10 3.38 0.99; Ru -2.11 2.12 -2.83; Ru 2.11 2.11 -2.84; Ru 2.11 -3.51 -0.69; Ru -2.11 -3.51 -0.69; Ru 4.21 0.03 0.06; Ru -4.21 0.03 0.06; Ru 0.00 0.05 4.40; Ru 0.00 -2.91 3.51; Al 2.09 -1.31 3.91; Al -2.10 -1.31 3.91; Al 0.00 3.49 -3.30; Al -2.11 -2.84 -3.30; Al 2.11 -2.84 -3.30; Al 4.22 -0.77 2.24; Al -4.22 -0.77 2.24; Al -2.11 0.05 -4.40; Al 2.11 0.05 -4.40; Al -4.21 0.74 -2.40; Al 4.21 0.74 -2.39; Al 4.21 -2.08 -1.43; Al -4.21 -2.08 -1.43; Al 0.00 4.99 0.58; Al 0.00 -5.01 -0.40; Ru 0.00 1.43 -4.87; Ru 0.00 -4.23 -2.84; Al 2.12 -4.20 2.24; Al -2.12 -4.20 2.25; Ru 2.14 3.42 3.51; Ru -2.14 3.42 3.51; Al 2.09 1.34 4.89; Al -2.09 1.34 4.89; Ru -4.21 -1.39 -3.85; Ru 4.21 -1.39 -3.85; Ru 0.00 5.62 -1.90; Ru 0.00 2.85 5.23; Ru 0.00 -5.59 2.24; Ru 4.21 0.06 4.42; Ru -4.21 0.06 4.42; Al 0.00 -2.05 5.92; Al 0.00 -0.71 -6.28; Al 0.00 5.00 3.92; Al -2.11 2.80 -5.31; Al 2.11 2.80 -5.31; Al 0.00 -3.53 -5.32; Ru -2.11 -2.08 -5.80; Ru 2.11 -2.08 -5.80; Ru 2.10 -3.49 5.18; Ru -2.10 -3.49 5.18; Ru 4.22 1.43 -4.87; Ru -4.22 1.43 -4.87; Ru 2.11 -0.68 6.40; Ru -2.11 -0.68 6.40; Al 0.00 0.76 6.88; Al 0.00 -4.99 4.89; Ru 0.00 4.25 -5.80; Ru -2.11 0.73 -7.02; Ru 2.11 0.73 -7.02; Al 4.22 -2.05 5.93; Al -4.22 -2.05 5.93; Al -4.22 -0.71 -6.28; Al 4.22 -0.71 -6.28; Al 0.00 2.24 -7.31; Al 0.00 -6.28 -4.41; Ru 2.11 2.14 7.34; Ru -2.11 2.14 7.34; Al 4.22 0.76 6.89; Al -4.22 0.76 6.89; Ru 0.00 -2.81 -7.78; Ru 0.00 -4.19 7.34; Ru 0.00 -1.37 8.35; Ru 0.00 5.66 6.41; Al 2.11 -2.82 7.80; Al -2.11 -2.82 7.80; Al 0.00 3.52 7.81; Al -2.11 -4.09 -7.31; Al 2.11 -4.09 -7.31; Al -2.11 -1.45 -8.29; Al 2.11 -1.45 -8.29; Ru 0.00 0.16 -8.70; Ru -2.11 3.52 -7.78; Ru 2.11 3.52 -7.78; Ru 0.00 -5.60 -7.03; Al 2.11 0.07 8.90; Al -2.11 0.07 8.90; Ru 4.22 -1.37 8.36; Ru -4.22 -1.37 8.36; Ru 0.00 1.44 9.37; Al 0.00 4.88 -8.29; Ru -4.22 0.16 -8.70; Ru 4.22 0.16 -8.70; Al 0.00 -1.99 -9.96; Al -2.11 1.43 -9.96; Al 2.11 1.43 -9.96; Ru 0.00 2.83 -9.96; Ru 4.22 1.44 9.37; Ru -4.22 1.44 9.37; Al 0.00 -3.51 9.82; Al 2.11 2.81 9.82; Al -2.11 2.81 9.82; Ru 2.11 -2.07 10.30; Ru -2.11 -2.07 10.30; Ru -2.11 -3.50 -9.96; Ru 2.11 -3.50 -9.96; Al 0.00 -0.70 10.78; Al 0.00 -6.26 8.91; Al -4.22 -1.99 -9.96; Al 4.22 -1.99 -9.96; Al 0.00 -4.90 -9.96; Ru 0.00 4.26 10.30; Ru 0.00 0.16 -11.23; Al 4.22 -0.70 10.78; Al -4.22 -0.70 10.78; Ru 2.11 0.73 11.52; Ru -2.11 0.73 11.52; Al -2.11 -1.45 -11.63; Al 2.11 -1.45 -11.63; Ru -4.22 0.16 -11.23; Ru 4.22 0.16 -11.23; Al 0.00 2.24 11.81; Ru 0.00 -2.81 -12.16; Al 0.00 4.88 -11.63; Al -2.11 -4.09 11.81; Al 2.11 -4.09 11.81; Ru 0.00 -5.59 11.53; Ru 2.11 3.52 -12.16; Ru -2.11 3.52 -12.16"}, "run_times": ["relaxations with the learned potential PET-MAD, which propose the guest's sites, 2 runs (128 to 144 atoms): 53 to 145 s each on 16 vCPUs (AMD EPYC, Intel Xeon).", "r²SCAN relaxation, 8 runs (128 to 144 atoms): 106 to 1,335 s each on 8 vCPUs (AMD EPYC, AMD EPYC 9755, Intel Xeon Platinum 8488C).", "r²SCAN single point, with a search for lower electronic states, in the DFT code (128 atoms): 36 s on one H200.", "r²SCAN single point, with a search for lower electronic states, in the DFT code (128 atoms): 26 s on one H100.", "PBEsol stresses of the perfect crystal, for its lattice, in the DFT code (2 atoms): 5 s on 16 vCPUs (AMD EPYC).", "PBEsol single point, with a search for lower electronic states, in the DFT code (128 atoms): 18 s on one H200.", "PBEsol single point, with a search for lower electronic states, in the DFT code, 3 runs (128 to 144 atoms): 79 to 496 s each on 16 vCPUs (AMD EPYC, Intel Xeon).", "RPBE stresses of the perfect crystal, for its lattice, in the DFT code (2 atoms): 5 s on 16 vCPUs (AMD EPYC).", "RPBE single point, with a search for lower electronic states, in the DFT code (128 atoms): 20 s on one H100.", "RPBE single point, with a search for lower electronic states, in the DFT code, 3 runs (128 to 144 atoms): 94 to 269 s each on 16 vCPUs (AMD EPYC, Intel Xeon).", "r²SCAN single point, with a search for lower electronic states, in the DFT code, 5 runs (144 atoms): 658 to 1,116 s each on 16 vCPUs (AMD EPYC 9755, Intel Xeon)."]}